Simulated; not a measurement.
{"formula": "Y3Si4", "space_group": "Cmcm", "property": "surface energy and work function", "of": {"face": "(0 0 1)", "terminations": ["Si, with Y at 1.35 Å beneath it as cut", "Y, with Si at 0.11 Å beneath it as cut"]}, "method": {"name": "r²SCAN on a slab", "program": "dft", "known_error": "In our r²SCAN tests, work functions were 0.2 eV too low on average and up to 0.7 (37 faces of 16 crystals), and five elements' mean surface energies within 21% of measurement; compounds' are untested."}, "notes": ["The surface stress is rough: in our test on one face of a metal, it went from 0.8 to 1.9 N/m with the mesh and the thickness.", "The cut breaks 23.8 Y–Si (2.92 to 3.43 Å), 9.5 Si–Si (2.72 Å) and 9.5 Y–Y (3.65 Å) bonds per nm², for the two new faces together.", "The slab's two sides differ, so its energy and stress are their means, and any pair of numbers is in the order of the terminations.", "The slab is bare and stoichiometric. A learned potential (PET-OMat) chose its cut and starting positions, from which r²SCAN relaxed it, with its middle held. A reconstruction may have been missed, and no other thickness was tried."], "caution": "Some of these results are doubtful; see the notes after them.", "values": {"mean_surface_energy_J_per_m2": 1.06, "work_function_eV": [4.48, 2.86], "mean_tensile_surface_stress_averaged_over_directions_N_per_m": 1.1, "outer_atoms_move_out_from_slab_middle_A": [{"Si": -0.41}, {"Y": -0.04}]}, "structure": {"cell": {"a": 3.995, "b": 10.528, "c": 13.698}, "sites": [["Y", "4c", 0, 0.024, 0.25], ["Y", "8f", 0, 0.3184, 0.0983], ["Si", "4a", 0, 0, 0], ["Si", "4c", 0, 0.7443, 0.25], ["Si", "8f", 0, 0.3938, 0.6068]], "relaxed_in": "r²SCAN", "starting_structure": "a calculated one, made by putting other elements into a structure from the Materials Project or the Crystallography Open Database and relaxing it with the learned potential PET-OMat", "slab": {"atoms": 14, "thickness_A": 13.7, "surface_cell": {"a": 4.0, "b": 5.63, "gamma": 69.2}}}, "ground_state": {"method": "r²SCAN", "program": "dft", "energy_above_hull_meV_per_atom": 43, "magnetic_order": "none"}, "notes_on_the_results": {"notes": ["Another cut of this face, which the learned potential puts about as low or lower, wasn't calculated to the end or failed a check."]}, "run_times": {"this_property": ["The learned potential PET-OMat, first guess at the structure, which DFT may not use (14 atoms): 7 s on 4 vCPUs (Intel Xeon).", "The learned potential PET-OMat, screening and relaxations of candidate slabs, 3 runs (at most 112 atoms): from 34 s (1 face) to 9.0 min (14 faces) on 16 vCPUs, summing to 10 min.", "r²SCAN relaxation in a fixed cell, 2 runs (cell with vacuum): 17 s (14 atoms, 100 k-points, 5 steps) and 29 s (28 atoms, 35 k-points, 7 steps) on 16 vCPUs (AMD EPYC).", "r²SCAN single point, 4 runs: from 56 s (14 atoms, 196 k-points, cell with vacuum) to 2.3 min (28 atoms, 364 k-points) on 4 vCPUs, summing to 5.9 min.", "r²SCAN single point (28 atoms, 70 k-points, cell with vacuum): 20 s on 16 vCPUs (AMD EPYC).", "r²SCAN relaxation in a fixed cell, 3 runs (cell with vacuum): from 29 s (28 atoms, 30 k-points, 5 steps) to 60 s (84 atoms, 12 k-points, 6 steps) on 16 vCPUs (AMD EPYC), summing to 2.1 min.", "r²SCAN single point, 5 runs: from 23 s (14 atoms, 728 k-points) to 54 s (84 atoms, 24 k-points, cell with vacuum) on 16 vCPUs, summing to 3.1 min.", "Together these used 4.9 vCPU-hours.", "These runs were for 5 cuts of its faces together."]}}